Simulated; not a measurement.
{"formula": "Fe2P2O7", "space_group": "P-1", "property": "surface energy and band edges", "of": {"face": "(1 0 0)", "termination": "Fe, with 2 O at 1.05 Å beneath it as cut"}, "method": {"name": "r²SCAN+U (U = 2.5 eV on Fe) on a slab", "program": "dft"}, "notes": ["Those differ slightly, which adds to the error of any difference between the runs, and can by itself fail a check.", "The cut isn't flat, but goes round some atoms.", "The cut breaks 21.3 Fe–O (2.01 to 2.18 Å) bonds per nm², for the two new faces together.", "In the slab, the orbitals that have a U started from the crystal's own filling. The free atoms were slightly shaken. The outer ions' other fillings weren't searched, and one may lie lower.", "The slab is bare and stoichiometric. A learned potential (PET-OMat) chose its cut and starting positions, from which r²SCAN+U relaxed it.", "The remaining notes are on the crystal's structure and ground state.", "In our tests on oxides, the gap in r²SCAN with a U missed measured ones by 0.5 eV on average, and was about as often too wide as too narrow.", "r²SCAN+U can choose the wrong magnetic order, or give one to a crystal that really has none."], "caution": "Some of these results are doubtful; see the notes after them.", "structure": {"cell": {"a": 4.503, "b": 5.253, "c": 5.525, "alpha": 103.7, "beta": 97.93, "gamma": 99.09}, "sites": [["Fe", "2i", 0.4826, 0.318, 0.6991], ["P", "2i", 0.0914, 0.784, 0.7868], ["O", "1a", 0, 0, 0], ["O", "2i", 0.2126, 0.3812, 0.3698], ["O", "2i", 0.2757, 0.9351, 0.6355], ["O", "2i", 0.2786, 0.6223, 0.9195]], "relaxed_in": "r²SCAN+U (U = 2.5 eV on Fe)", "starting_structure": "a measured one from the Crystallography Open Database", "slab": {"atoms": 66, "thickness_A": 13.1, "surface_cell": {"a": 5.53, "b": 10.51, "gamma": 76.3}}}, "values": {"surface_energy_J_per_m2": null, "ionisation_energy_eV": null, "electron_affinity_eV": null}, "ground_state": {"method": "r²SCAN+U", "program": "dft", "energy_above_hull_meV_per_atom": 0, "magnetic_order": "antiferromagnetic"}, "notes_on_the_results": {"notes": ["The slab, or the cell that it's set against, may not have kept the crystal's state of spins and orbitals. So its figures are unreliable, and none is given as a value."], "on_the_method": {"known_error": "None applies, since it gives no value."}}, "run_times": {"this_property": ["The learned potential PET-OMat, first guess at the structure, which DFT may not use (22 atoms): 12 s on 4 vCPUs (AMD EPYC).", "The learned potential PET-OMat, screening and relaxations of candidate slabs, 4 runs: from 2.4 min (at most 96 atoms, 1 face) to 11 min (at most 96 atoms, 12 faces) on 16 vCPUs (AMD EPYC), summing to 24 min.", "r²SCAN+U relaxation in a fixed cell, 8 runs (spin-polarised): from 43 s (22 atoms, 50 k-points, 6 steps) to 7.5 min (66 atoms, 6 k-points, cell with vacuum, 26 steps) on 16 vCPUs (AMD EPYC), summing to 20 min.", "r²SCAN+U single point, 11 runs (spin-polarised): from 11 s (22 atoms, 60 k-points) to 85 s (66 atoms, 20 k-points, cell with vacuum) on 16 vCPUs (AMD EPYC), summing to 7.5 min.", "r²SCAN+U single point with band energies, 3 runs (spin-polarised): from 10 s (22 atoms, 32 k-points, bands at 1 k-point) to 3.3 min (66 atoms, 20 k-points, bands at 38 k-points, cell with vacuum) on 16 vCPUs (AMD EPYC), summing to 6.1 min.", "r²SCAN+U single point with band energies (22 atoms, 24 k-points, bands at 1 k-point, spin-polarised): 16 s on 4 vCPUs (AMD EPYC).", "HSE06 single point with band energies (22 atoms, 24 k-points, bands at 7 k-points, spin-polarised): 62 s on 16 vCPUs (AMD EPYC).", "HSE06 single point, 2 runs (44 atoms, spin-polarised, cell with vacuum): 45 min (9 k-points) and 53 min (6 k-points) on 16 vCPUs (AMD EPYC).", "r²SCAN+U relaxation in a fixed cell, with its SCF unconverged (44 atoms, 12 k-points, spin-polarised, cell with vacuum): 6.6 min on 16 vCPUs (AMD EPYC).", "r²SCAN+U relaxation in a fixed cell (44 atoms, 12 k-points, spin-polarised, cell with vacuum, 8 steps): 20 min on 32 vCPUs (AMD EPYC).", "Together these used 54 vCPU-hours.", "These runs were for 4 cuts of its faces together."]}}